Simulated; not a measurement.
{"formula": "Fr2AuSbCl6", "space_group": "Fm-3m", "property": "spin–orbit splittings at the band edges", "method": {"name": "r²SCAN with spin–orbit coupling", "program": "dft", "known_error": "In our tests on 11 semiconductors with no atom heavier than tellurium, r²SCAN's split-off energies were typically 5% under the measured ones (in Carrier and Wei, arXiv:cond-mat/0403409), while its gaps are usually too narrow, and its spin splittings have had only one test against measurement (Sakano et al., arXiv:1205.3005)."}, "notes": ["The bands, and so the gap, were made self-consistent with spin–orbit coupling, with no atom moved.", "The crystal has an inversion, which with time reversal keeps every level twofold, so no band's spins are split.", "The remaining notes are on the crystal's structure and ground state.", "Nearly all the compounds of Fr from which the hull is built are copies of like elements' compounds, so a missing competing phase is likelier than usual."], "caution": "The crystal's structure or ground state is in some doubt; see the notes after the results.", "structure": {"cell": {"a": 10.647}, "sites": [["Fr", "8c", 0.25, 0.25, 0.25], ["Au", "4a", 0, 0, 0], ["Sb", "4b", 0.5, 0.5, 0.5], ["Cl", "24e", 0.251, 0, 0]], "relaxed_in": "r²SCAN+rVV10", "starting_structure": "a guess, made by putting other elements into a known structure and scaling its cell"}, "values": {"r²SCAN_gap_without_the_coupling_eV": 0.38, "r²SCAN_gap_with_the_coupling_eV": 0.28, "valence_top_at": "X", "conduction_bottom_at": "L", "valence_spin_splitting_meV": 0, "valence_spin_splitting_coefficient_α_eV_Å": 0, "conduction_spin_splitting_meV": 0, "conduction_spin_splitting_coefficient_α_eV_Å": 0}, "ground_state": {"method": "r²SCAN+rVV10", "program": "dft", "energy_above_hull_meV_per_atom": 86, "magnetic_order": "none"}, "notes_on_the_results": {"notes": ["Without the coupling, neither edge is a threefold level that lies clear of the other bands, so no split-off energy is given.", "The remaining notes are on the crystal's structure and ground state.", "In r²SCAN+rVV10, a gap as narrow as this crystal's is often half the real one, or less."]}, "run_times": {"this_property": ["r²SCAN single point, 2 runs (10 atoms): 7 s (3×3×3 k-mesh) and 12 s (5×5×5 k-mesh) on 4 vCPUs (Intel Xeon).", "r²SCAN single point with band energies, 4 runs (10 atoms, 4×4×4 k-mesh): from 11 s (bands at 15 k-points) to 26 s (bands at 31 k-points) on 4 vCPUs (Intel Xeon), summing to 73 s.", "r²SCAN+SOC single point with band energies (10 atoms, 4×4×4 k-mesh, with a search for the band edges over many further k-points): 1.9 min on 16 vCPUs (Intel Xeon).", "Together these used 37 vCPU-minutes."]}}